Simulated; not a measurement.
{"formula": "Pr2O3", "space_group": "P-3m1", "property": "the band gap in LAK, TASK, mTASK or HLE17, semilocal stand-ins for a hybrid", "method": {"name": "a meta-GGA made for gaps, starting from the crystal as relaxed in r²SCAN", "program": "VASP 6.6.1", "settings": {"functional": "mTASK"}, "run_in": "mTASK", "in_general": "Each meta-GGA is self-consistent on the ground state's structure and magnetic order, without spin–orbit coupling. In our tests against measured gaps, mean errors for s–p semiconductors and wide-gap insulators were: TASK +0.1 and −0.5 eV, mTASK +0.4 and +0.5, LAK −0.2 and −2.4, HLE17 −0.3 and −1.7, and r²SCAN −0.6 and −2.5. All were low for oxides with empty d shells, and TASK averaged −0.7 in oxides and fluorides. VASP gives the levels, and our own scripts find the band edges. Any check in GPAW calls Libxc through a wrapper of our own for LAK and HLE17, and makes some of its PAW files afresh.", "caveats": ["A structure of 1926 has it in P321. This is the accepted one, in P-3m1.", "Our PAW files hold the 4f electrons of Pr in the core, as those of a trivalent ion, so its 4f moments and levels are left out unless a method treats that shell by name."]}, "structure": {"cell": {"a": 3.895, "c": 6.087}, "sites": [["Pr", "2d", "1/3", "2/3", 0.2475], ["O", "1a", 0, 0, 0], ["O", "2d", "1/3", "2/3", 0.6453]], "relaxed_in": "r²SCAN", "starting_structure": "a calculated one from the Materials Project"}, "values": {"band_gap_in_mTASK_in_eV": 5.62, "excess_of_the_least_direct_gap_over_the_band_gap_in_mTASK_in_eV": 0.33}, "notes_on_the_results": {"notes": ["Band gap in mTASK, by VASP, on the structure that r²SCAN gave: 5.62 eV, indirect, from Γ to K. The least direct gap is 5.95 eV, at K.", "Band gap in r²SCAN itself, by our DFT code in the ground state: 4.17 eV, indirect, from Γ to K."]}, "run_times": {"this_calculation": ["VASP, mTASK ground state and band-edge search (5 atoms, 144 k-points): 33 s on 16 vCPUs (AMD EPYC)."]}}